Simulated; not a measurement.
{"formula": "AgSc5S8", "space_group": "F-43m", "property": "dielectric response", "method": {"name": "r²SCAN perturbation theory, at 0 K", "program": "dft", "known_error": "In our tests against measurements, in r²SCAN, electronic permittivities over 5, in transition metals' compounds, were typically 16% too high (12 crystals), and static ones under 20 in those compounds were 13% off (10, mostly measured at room temperature)."}, "notes": ["The indices and the reflectance, at normal incidence, hold well below the gap and above the vibrations, and the polarisability is by Clausius and Mossotti's relation.", "Tensors have x along a and y in the plane of a and b, and a Born tensor is that of the atom at its site's listed position, with a row for each direction of the field. An element's sites are numbered in the structure's order.", "The listed frequencies are harmonic, at Γ and transverse, with each degenerate set given once. Stability away from Γ wasn't calculated.", "The static permittivity is for a cell that keeps its shape, so it leaves out any part from a piezoelectric strain.", "The remaining notes are on the crystal's structure and ground state.", "r²SCAN puts Cu's and Ag's filled d levels too high, so such a compound's gap is typically 0.6 to 1.1 eV too narrow, and can close."], "caution": "Some of these results are doubtful; see the notes after them.", "structure": {"cell": {"a": 10.731}, "sites": [["Ag", "4a", 0, 0, 0], ["Sc", "4c", 0.25, 0.25, 0.25], ["Sc", "16e", 0.6299, 0.6299, 0.6299], ["S", "16e", 0.3828, 0.3828, 0.3828], ["S", "16e", 0.8654, 0.8654, 0.8654]], "relaxed_in": "r²SCAN", "starting_structure": "a calculated one from the Alexandria database"}, "values": {"static_permittivity": 13.9, "electronic_permittivity": 6.62, "ionic_permittivity": 7.23, "refractive_index": 2.57, "principal_refractive_indices": [2.573, 2.573, 2.573], "birefringence": 0.0, "reflectance_below_the_gap": 0.194, "electronic_polarisability_Å3_per_formula_unit": 48.1, "static_permittivity_tensor": [[13.9, 0, 0], [0, 13.9, 0], [0, 0, 13.9]], "electronic_permittivity_tensor": [[6.62, 0, 0], [0, 6.62, 0], [0, 0, 6.62]], "born_charges_e": [{"site": "Ag", "mean": 1.04}, {"site": "Sc1", "mean": 3.54}, {"site": "Sc2", "mean": 3.66, "tensor": [[3.66, 0.51, 0.51], [0.51, 3.66, 0.51], [0.51, 0.51, 3.66]]}, {"site": "S1", "mean": -2.56, "tensor": [[-2.56, -0.38, -0.38], [-0.38, -2.56, -0.38], [-0.38, -0.38, -2.56]]}, {"site": "S2", "mean": -2.24, "tensor": [[-2.24, 0.14, 0.14], [0.14, -2.24, 0.14], [0.14, 0.14, -2.24]]}], "infrared_active_frequencies_cm-1": [82, 134, 220, 237, 286, 328, 353], "permittivity_that_each_adds": [0.22, 0.02, 3.09, 1.59, 0.42, 1.8, 0.09], "other_optical_frequencies_cm-1": [91, 148, 190, 205, 242, 264, 287, 360, 374], "highest_polar_longitudinal_frequency_cm-1": 401}, "ground_state": {"method": "r²SCAN", "program": "dft", "energy_above_hull_meV_per_atom": 31, "magnetic_order": "none"}, "notes_on_the_results": {"notes": ["The k-mesh may be coarse for the vibrations. It wasn't refined further, since a small error in their forces would change the static permittivity by under 4%.", "Of the 7.23 that the ions add to the mean permittivity, 3.09 comes from the vibration at 220 cm⁻¹ (kinetic energy 68% S and 30% Sc), 1.80 from that at 328 cm⁻¹ (62% S and 38% Sc) and 1.59 from that at 237 cm⁻¹ (60% Sc and 37% S). The lowest vibration that adds 0.1 or more is at 82 cm⁻¹ (73% Ag, 16% S and 11% Sc), and adds 0.22. The polar vibrations' mean frequency, weighted by what each adds and taken over inverse squares, is 221 cm⁻¹.", "The lowest optical vibration's kinetic energy is 73% Ag, 16% S and 11% Sc, and the highest one's 69% S and 31% Sc."]}, "run_times": {"this_property": ["r²SCAN DFPT Γ-point phonons, permittivity and Born charges with their ground state (14 atoms, 4×4×4 k-mesh, further k-points of its own for the field's response): 29 s on 16 vCPUs (AMD EPYC)."]}}